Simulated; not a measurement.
{"formula": "Ti2Mo2Ru", "space_group": "I4/mmm", "property": "relaxed structure and formation energy", "method": {"name": "r²SCAN", "program": "dft", "known_error": "On alloys and other crystals with few anions or none in our tests, it missed measured formation enthalpies by 0.05 eV per atom and volumes by 1.5% on average. Its competing phases and elements may have used any of our builds. Put on one zero, their energies agreed within 0.13 meV per atom in nine of ten, but about one magnetic run in fifty ended in another state."}, "notes": ["A learned potential took the relaxation's first steps, and DFT finished it. No distortion of lower symmetry was looked for, except any that an order of spins or orbitals brings, so the crystal may be unstable against one.", "The hull is built from a list of measured and predicted phases of these elements, in the same method. Most of those were relaxed by a learned potential and then loosely by DFT, which in a few left the potential's cell as it was.", "In our tests the cohesive energies of 22 transition metals missed by 0.4 eV per atom on average, and a compound carries its elements' errors in proportion.", "The states at the Fermi level are averaged over about 0.1 eV.", "The formation energy is relative to ω-Ti (lower in r²SCAN than its usual form), bcc Mo and hcp Ru.", "Our list of phases has no other structure of this formula, so none was compared."], "values": {"formation_energy_eV_per_atom": -0.452, "energy_above_hull_meV_per_atom": 0, "cohesive_energy_eV_per_atom": 5.84, "band_gap_eV": 0.0, "states_at_fermi_level_per_eV_per_atom": 0.44, "unenhanced_sommerfeld_coefficient_mJ_per_K2_per_mol_of_atoms": 1.03, "density_g_per_cm3": 8.51, "volume_Å3_per_atom": 15.16, "magnetic_order": "none", "dimensions_of_bonding": 3, "is_polar": false, "nearest_neighbours_Å": {"Mo–Mo": 2.65, "Ti–Ru": 2.67}, "neighbours": {"Ti": "4 Ru at 2.67 Å, 5 Mo (4 at 2.76 and 1 at 3.15 Å) and 5 Ti (1 at 3.03 and 4 at 3.11 Å)", "Mo": "8 Mo (4 at 2.65 and 4 at 3.11 Å), 5 Ti (4 at 2.76 and 1 at 3.15 Å) and 1 Ru at 3.19 Å", "Ru": "8 Ti at 2.67 Å, 4 Ru at 3.11 Å and 2 Mo at 3.19 Å"}, "lowest_mixture_of_other_formulas": [{"formula": "TiMo2", "space_group": "I4/mmm", "share_of_atoms": 0.6, "formation_energy_eV_per_atom": -0.147, "structure_is_from": "OQMD"}, {"formula": "TiRu", "space_group": "Pm-3m", "share_of_atoms": 0.4, "formation_energy_eV_per_atom": -0.839, "structure_is_from": "the Materials Project"}], "energy_above_that_mixture_meV_per_atom": -28}, "structure": {"cell": {"a": 3.107, "c": 15.708}, "sites": [["Ti", "4e", 0, 0, 0.4035], ["Mo", "4e", 0, 0, 0.203], ["Ru", "2a", 0, 0, 0]], "relaxed_in": "r²SCAN", "before_relaxation": {"source": "a guess, made by putting other elements into another crystal's structure, and relaxing or resizing it with learned potentials", "space_group": "I4/mmm", "cell": {"a": 3.121, "c": 15.839}, "sites": [["Ti", "4e", 0, 0, 0.4034], ["Mo", "4e", 0, 0, 0.2034], ["Ru", "2a", 0, 0, 0]]}}, "notes_on_the_results": {"notes": ["The relaxed crystal is itself among the listed phases, one built by analogy with a form of Ti₂V₂Ru.", "No lower state came from starting with parallel spins."]}, "run_times": {"relaxation_and_ground_state": ["The learned potential PET-MAD, first guess at the structure, which DFT may not use (5 atoms): 11 s on 4 vCPUs (AMD EPYC).", "r²SCAN single point, 5 runs (5 atoms): from 7 s (512 k-points, light settings) to 11 s (512 k-points, spin-polarised, light settings) on 4 vCPUs (AMD EPYC), summing to 47 s.", "r²SCAN relaxation (5 atoms, 576 k-points, 6 steps): 17 s on 4 vCPUs (AMD EPYC).", "r²SCAN single point with band energies (5 atoms, 675 k-points, bands at 255 k-points): 15 s on 4 vCPUs (AMD EPYC).", "Together these used 6.0 vCPU-minutes."]}}